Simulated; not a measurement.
{"title": "SiCl₂ leaving (*Si)₂(*SiCl)SiCl, with its neighbour's Cl, on Si(100)-(2×1), with one Cl on each dimer atom (doped with As)", "sort": "elimination of a divalent product", "process": "chemical etching, by neutral molecules or atoms in a vacuum, with no ions, light or solvent", "equation": "(*Si)₂(*SiCl)SiCl → the surface without it + SiCl₂(g)", "notation": "A star marks an atom that is bound to the rest of the solid, a dot a dangling bond, and (g) one molecule or atom in the gas.", "surface": "Si(100)-(2×1), with one Cl on each dimer atom. As took the place of one Si atom below the surface, two bonds from the reacting atom. The cell is neutral.", "series": [{"series": "A surface atom takes its neighbour's end group and leaves with two (the surface: Si(100)-(2×1), with one Cl on each dimer atom; the site: 1; the atom's end groups: Cl; the atom's bonds to the solid: 3; the group that moves: Cl)", "what_changes": "the dopant", "here": "As"}, {"series": "A surface atom takes its neighbour's end group and leaves with two (the surface: Si(100)-(2×1), with one X on each dimer atom; the site: 1; the atom's end groups: X; the atom's bonds to the solid: 3; the dopant: As; the group that moves: X)", "what_changes": "the halogen X", "here": "Cl"}], "method": {"slab": "The slab was cut from the bulk crystal, with 7 atomic layers and an H-capped back. The lowest 2 layers and their H are held. For this record DFT relaxed all but the 32 held atoms of the slab's 80 (Si₅₅AsH₁₆Cl₈), in a periodic cell of 10.87 by 10.87 Å at 90° (1.18 nm²) that is 25 Å high. The cell's sides and the held atoms' places were set beforehand, with our DFT code, another plane-wave PAW code.", "dft": "Plane-wave PAW DFT in VASP 6.6.1, with a cutoff of 500 eV, a 2×2 mesh of k-points shifted from Γ by 0.5 and 0.5 of a step, Gaussian smearing of 0.01 eV and a dipole correction. Each gas is one molecule in a box, at the same cutoff. The PAW datasets are VASP's As_GW, Cl_h, H_GW and Si, whose projectors are applied in real space on slabs. Structures were converged on r²SCAN+rVV10's own forces, to 0.03 eV/Å unless a doubt says otherwise, by our optimiser, in which a learned potential only chooses the next point. Each energy is then a single point from a fresh start, with its total moment held at a whole number. Where a closed shell on a slab had orbitals that polarise easily, or a narrow gap, a start with opposed moments was tried too, and a triplet if that won, if the gap was narrow or, in r²SCAN+rVV10, if one atom had filled and empty levels close together. A molecule with a small gap was tried at other total moments. Other methods began from r²SCAN+rVV10's moments, and on a slab kept an open shell's total. The lowest state is given, and that search can miss a lower one. The values in HSE06-D3(BJ), rev-vdW-DF2 and RPBE are such single points on r²SCAN+rVV10's structures, and not those methods' own minima or saddles. RPBE has no dispersion term, so can put a state that dispersion binds, as it does a large adsorbed molecule, far too high. Short launches in RPBE start each run, seed its spins, and print the charges of r²SCAN+rVV10's orbitals, which they then hold still. Their energies and forces, of which VASP can warn, aren't used. HSE06's exact exchange is on VASP's coarser grid (PRECFOCK = Fast), which by an estimate puts about 1% of such cases off by 0.02 to 0.05 eV, or over 10% of a small value.", "search": "Paths were searched with the potential PET-MAD (PET-MAD-S 1.6, learned from r²SCAN without spin), with D3(BJ) added. From 3 choices of reacting atoms it relaxed 95 poses with the bonds half made, tried to climb from 6 of them to saddles, and drove the bonds from 10 other starts, and found 6 paths, repeats included. The choices were of these sorts: directly; with the two other neighbours drawn together; with the giver drawn towards the vacancy. 4 of the lowest paths were then tried in DFT. The record gives the lowest, preferring those without side reactions. Each saddle has a negative curvature in DFT, and was followed down on both sides. A lower path, or another reaction altogether, may exist. Beside those counts, a second search from 23 new starts, with another learned potential, offered DFT no further path. The lowest product was also sought by a second search, from new starts.", "zero_point_terms": "They are harmonic, from the vibrations of 14 atoms at and around the reacting bonds, with all the others held. DFT's are from central differences of 0.03 Å, which soften the turning of an X–H, so that a free H₂'s or HF's reads up to about 200i cm⁻¹. "}, "known_errors": ["Against seven measured activation energies of eliminations from silanes, halodisilanes and germanes in the gas, r²SCAN+rVV10 with zero-point terms was off by 0.18 eV on average (8%), and missed our mark on the changes between like reactions (0.28 eV off, or about 100% of their mean size). On those molecules ωB97M-V (7%) and CCSD(T) (5%) met our marks. Taking SiF₂, SiCl₂, GeCl₂ or GeBr₂ out of a whole dimer on a perfect (100) terrace needed about twice the energy that their measured desorption temperatures imply (2.1 eV or 93% more, for an assumed prefactor of 10¹⁴ per second), which missed our mark, so a real face probably loses them by another route. These checks, and any counts of repeated searches, are from calculations in our DFT code, another code. The quickest 26 of 28 steps that were searched afresh in both codes had the same sort of outcome, though in one a search found only a part of the path. Their r²SCAN+rVV10 barriers and other energies differed by a mean 0.018 eV (under 2%), and by at most 0.05 eV but for two reaction energies (0.13 and 0.28 eV), whose searches probably found different products. The other 2 weren't compared.", "In a random 44 steps with a whole barrier, a harder search from another seed moved that by a mean 0.04 eV (3%), and lowered no highest saddle by over 0.05 eV, but in two it found only a barrier 0.3 or 0.5 eV (5 or 48%) higher. Of eight with a partial or stray path, it lowered one by 1.05 eV (75% of those barriers' mean). Of 11 with no barrier, it gave a saddle in one. ", "Energies are electronic ones, extrapolated to no smearing, with no zero-point, thermal or entropy terms and no spin–orbit coupling. They hold for this slab and coverage, and the slab's size wasn't varied for this case.", "One dopant atom in so small a slab is very heavy doping (about 2% of its Si atoms), with no depletion layer. Where its carrier leaves the band for the reacting site, the k-mesh is coarse: in our DFT code a finer one lowered two such barriers on B-doped Si by 0.09 eV (6%). "], "doubts": ["This takes an atom from a perfect terrace, and leaves its neighbour stranded beside the vacancy. On a real face that neighbour can move away, and atoms at steps and defects can leave first, which weren't calculated.", "Some of these results are doubtful; see the notes after them."], "reacting_bonds": {"mechanism_searched": "The reacting Si atom takes Cl from a neighbour to which it's bonded, and parts from all three of its neighbours.", "site_and_mechanism": "with the giver drawn towards the vacancy", "bonds_to_form": ["Si49–Cl76"], "bonds_to_break": ["Si52–Cl76", "Si49–Si41", "Si49–Si48", "Si49–Si52"], "pairs_that_the_search_drew_together": ["Si52–Si41", "Si52–Si48"]}, "outcome": "One saddle was found on the path. After that the new bonds are made, but what leaves had to be dragged off, and fell back when it was let go, so the path's end is no minimum. The path's end lies 2.98 eV above the saddle, so the whole step needs more than its barrier. The step's largest rise is from the surface before the step to the products apart.", "values": [{"quantity": "barrier, for a part of the step", "definition": "The energy of the saddle less that of the surface before the step.", "eV": {"r²SCAN+rVV10": 1.69, "HSE06-D3(BJ)": 1.79, "rev-vdW-DF2": 1.58, "RPBE": 1.8}, "agreement": "The slab's 3 methods with dispersion span 0.21 eV, or 12% of r²SCAN+rVV10's value.", "zero_point_term_to_add_eV": {"r²SCAN+rVV10": -0.04}}, {"quantity": "largest rise", "definition": "Each method's own largest rise from one state to a later one, between the reactants and the products, among the states that it calculated. In r²SCAN+rVV10 it's from the surface before the step to the products apart.", "eV": {"r²SCAN+rVV10": 4.97, "HSE06-D3(BJ)": 5.12, "rev-vdW-DF2": 4.32, "RPBE": 3.39}, "agreement": "The slab's 3 methods with dispersion span 0.80 eV, or 16% of r²SCAN+rVV10's value.", "zero_point_term_to_add_eV": {"r²SCAN+rVV10": -0.13}}, {"quantity": "reaction energy", "definition": "The energy of the products apart less that of the surface before the step. It's negative where the step releases energy. The surface after is the lowest of 3 relaxed forms.", "eV": {"r²SCAN+rVV10": 4.97, "HSE06-D3(BJ)": 5.12, "rev-vdW-DF2": 4.32, "RPBE": 3.39}, "agreement": "The slab's 3 methods with dispersion agree on the sign, and span 0.80 eV, or 16% of r²SCAN+rVV10's value. RPBE, without dispersion, has the same sign as r²SCAN+rVV10.", "zero_point_term_to_add_eV": {"r²SCAN+rVV10": -0.13}}], "notes": ["Where two minima follow each other on the path, the saddle between them wasn't located. They can differ in conformation or in bonding.", "A separate search over sites and conformers found no product of this equation alone that lies more than 0.05 eV below this path's.", "No rate is given, since the barrier or the vibrations that were calculated don't support one.", "HSE06-D3(BJ)'s values, and any that build on them, are less sure for the surface before the step and the surface after the step, where r²SCAN+rVV10's gap is under 0.3 eV, since exact exchange on so few k-points can open a false gap."], "states": {"about": "All of these are r²SCAN+rVV10's, unless a key names another method. An atom's number is its place in the cell, and a bonded neighbour is any atom within about 1.3 times the sum of the covalent radii, which at a saddle can be a mere contact. Energies count from the surface before the step, with any arriving gas far away. An imaginary wavenumber is from DFT's curvature along a direction that the optimiser's model gave, so its size is roughly a lower limit. An atom's moment is that within its Voronoi cell. A slab's gap and edges are those of the whole thin slab at its k-points, surface states and underside included, so they aren't the material's own. Those points omit Γ, so they can overstate even the slab's gap, and serve only to compare states. Where a molecule has no bound empty level, its LUMO is a state of its box. The dipole is the whole cell's, and is positive where its positive end is on top. Bader's charges are left out where their basins were doubtful, and on a slab with covalent bonds between like atoms, where their signs can mislead. Hirshfeld's are on another scale, and are usually several times smaller. ", "in_order": [{"state": "the surface before the step", "is": "a minimum", "energy_eV": 0.0, "lengths_Å": {"Si49–Cl76": 3.66, "Si52–Cl76": 2.06, "Si49–Si41": 2.36, "Si49–Si48": 2.34, "Si49–Si52": 2.41, "Si52–Si41": 3.81, "Si52–Si48": 3.78}, "bonded_neighbours_Å": {"Si41": "Si50 2.35, Si49 2.36, Si34 2.36, As37 2.41", "Si48": "Si49 2.34, Si36 2.34, Si56 2.35, Si33 2.37", "Si49": "Cl73 2.06, Si48 2.34, Si41 2.36, Si52 2.41", "Si52": "Cl76 2.06, Si43 2.34, Si44 2.35, Si49 2.41", "Cl76": "Si52 2.06"}, "hirshfeld_charges_e": {"Si41": 0.02, "Si48": -0.01, "Si49": 0.09, "Si52": 0.09, "Cl76": -0.09}, "moments_muB": {"cell": 1.0}, "gap_eV": {"r²SCAN+rVV10": 0.0, "HSE06-D3(BJ)": 0.0}, "dipole_e_Å": -0.64}, {"state": "the path's start", "is": "a minimum", "energy_eV": 0.0, "lengths_Å": {"Si49–Cl76": 3.67, "Si52–Cl76": 2.06, "Si49–Si41": 2.36, "Si49–Si48": 2.34, "Si49–Si52": 2.41, "Si52–Si41": 3.81, "Si52–Si48": 3.78}}, {"state": "the saddle", "is": "a saddle", "energy_eV": 1.69, "lengths_Å": {"Si49–Cl76": 2.31, "Si52–Cl76": 2.76, "Si49–Si41": 2.36, "Si49–Si48": 2.42, "Si49–Si52": 2.41, "Si52–Si41": 3.77, "Si52–Si48": 3.63}, "angles_deg": {"Si52–Cl76–Si49": 56, "Si41–Si49–Cl76": 99, "Si48–Si49–Cl76": 157, "Si52–Si49–Cl76": 72}, "bonded_neighbours_Å": {"Si41": "Si49 2.36, Si50 2.37, Si34 2.38, As37 2.41", "Si48": "Si36 2.34, Si56 2.35, Si33 2.37, Si49 2.42", "Si49": "Cl73 2.12, Cl76 2.31, Si41 2.36, Si52 2.41, Si48 2.42", "Si52": "Si43 2.33, Si44 2.34, Si49 2.41", "Cl76": "Si49 2.31"}, "hirshfeld_charges_e": {"Si41": 0.04, "Si48": -0.03, "Si49": 0.1, "Si52": 0.02, "Cl76": -0.14}, "moments_muB": {"cell": 1.0, "Si52": 0.59}, "gap_eV": {"r²SCAN+rVV10": 0.79, "HSE06-D3(BJ)": 1.14}, "dipole_e_Å": -0.87}, {"state": "intermediate 1", "is": "a minimum", "energy_eV": 1.49, "lengths_Å": {"Si49–Cl76": 2.09, "Si52–Cl76": 3.18, "Si49–Si41": 2.36, "Si49–Si48": 2.36, "Si49–Si52": 2.48, "Si52–Si41": 3.7, "Si52–Si48": 3.66}}, {"state": "the path's end", "is": "no minimum, but the point to which the atoms were dragged", "energy_eV": 4.67, "lengths_Å": {"Si49–Cl76": 2.08, "Si52–Cl76": 5.39, "Si49–Si41": 4.7, "Si49–Si48": 5.11, "Si49–Si52": 4.87, "Si52–Si41": 3.56, "Si52–Si48": 3.19}}, {"state": "the surface after the step", "is": "a minimum", "lengths_Å": {"Si52–Si41": 3.57, "Si52–Si48": 3.21}, "bonded_neighbours_Å": {"Si41": "Si34 2.37, Si50 2.41, As37 2.43", "Si48": "Si36 2.34, Si56 2.40, Si33 2.43", "Si52": "Si43 2.37, Si44 2.44"}, "hirshfeld_charges_e": {"Si41": 0.02, "Si48": -0.01, "Si52": 0.05}, "moments_muB": {"cell": 1.0, "Si41": 0.29, "Si52": 0.17, "Si48": 0.13}, "gap_eV": {"r²SCAN+rVV10": 0.21, "HSE06-D3(BJ)": 0.43}, "band_edges_from_the_vacuum_eV": {"r²SCAN+rVV10": {"highest_filled": -5.46, "lowest_empty": -5.26}, "HSE06-D3(BJ)": {"highest_filled": -5.59, "lowest_empty": -5.16}}, "dipole_e_Å": -0.7}, {"state": "the leaving gas", "is": "a molecule of SiCl₂", "lengths_Å": {"Si49–Cl76": 2.08}, "bonded_neighbours_Å": {"Si49": "Cl76 2.08, Cl73 2.08", "Cl76": "Si49 2.08"}, "hirshfeld_charges_e": {"Si49": 0.26, "Cl76": -0.13}, "homo_lumo_gap_eV": {"r²SCAN+rVV10": 3.3, "HSE06-D3(BJ)": 4.11}}]}, "structures": {"about": "Positions in Å of the reacting groups and the atoms that hold them, with the vacuum along +z. The minima and saddles are r²SCAN+rVV10's. The slab is periodic in its plane, so two bonded atoms may be printed a cell apart.", "the path's start": "Si33 0.01 5.43 12.46; Si34 2.72 8.15 12.45; Si36 2.71 2.70 12.25; As37 5.45 5.43 12.21; Si41 4.13 6.74 13.74; Si43 4.01 1.41 13.71; Si44 6.76 4.11 13.74; Si48 1.42 4.00 13.72; Si49 3.22 4.91 14.90; Si50 5.97 7.65 14.90; Si52 4.92 3.21 14.91; Si56 0.51 2.20 14.93; Cl73 2.74 5.45 16.83; Cl76 5.44 2.72 16.84", "the saddle": "Si33 0.01 5.41 12.51; Si34 2.71 8.14 12.49; Si36 2.72 2.70 12.28; As37 5.46 5.45 12.24; Si41 4.13 6.73 13.79; Si43 4.02 1.36 13.71; Si44 6.70 4.09 13.81; Si48 1.50 4.05 13.76; Si49 3.25 5.00 15.13; Si50 5.96 7.70 14.94; Si52 4.84 3.20 14.90; Si56 0.53 2.24 14.91; Cl73 1.79 5.95 16.34; Cl76 4.75 5.11 16.89", "the surface after the step": "Si33 0.09 5.42 12.53; Si34 2.71 8.17 12.44; Si36 2.75 2.71 12.27; As37 5.35 5.45 12.23; Si41 3.91 6.62 13.79; Si43 4.08 1.42 13.73; Si44 6.56 4.04 13.76; Si48 1.73 4.16 13.80; Si50 5.83 7.58 14.88; Si52 4.59 3.34 15.02; Si56 0.65 2.33 14.91"}, "notes_on_the_results": {"doubts": ["In the surface before the step and the path's start the slab has no gap over its k-points, as where a carrier spreads through it, so its total moment is only the one that was imposed. "]}, "run_times": ["r²SCAN+rVV10 relaxation in VASP, with the learned potential PET-MAD choosing the steps (80 atoms): 1,641 s on 16 vCPUs (AMD EPYC).", "r²SCAN+rVV10 single point in VASP, after a rough start in RPBE, 10 runs (77 to 80 atoms): 324 to 1,041 s each on 32 vCPUs (AMD EPYC, Intel Xeon).", "search for the step's paths with the learned potential PET-MAD and D3(BJ) (80 atoms): 1,854 s on 16 vCPUs (AMD EPYC).", "starts for a second search with the learned potential PET-MAD and D3(BJ) (80 atoms): 172 s on 8 vCPUs (Intel Xeon).", "searches for saddles and their ends with a learned potential, and not DFT (80 atoms): 123 s on one shared H100.", "r²SCAN+rVV10 relaxation in VASP, with the learned potential PET-MAD choosing the steps, 5 runs (77 to 80 atoms): 484 to 2,160 s each on 32 vCPUs (AMD EPYC).", "r²SCAN+rVV10 search for saddles and their ends in VASP, with the learned potential PET-MAD choosing the steps (80 atoms): 28,895 s on 32 vCPUs (Intel Xeon).", "search for the lowest product with the learned potential PET-MAD and D3(BJ) (80 atoms): 162 s on 16 vCPUs (AMD EPYC).", "first guesses at the step's saddles with the learned potential PET-MAD and D3(BJ) (80 atoms): 302 s on 16 vCPUs (AMD EPYC).", "relaxations with a learned potential, and not DFT (77 atoms): 9 s on one shared H100.", "checks of the proposed structures with the learned potential PET-MAD and D3(BJ) (80 atoms): 34 s on 8 vCPUs (AMD EPYC).", "r²SCAN+rVV10 relaxation of a molecule in VASP, with the learned potential PET-MAD choosing the steps (3 atoms): 86 s on 8 vCPUs (AMD EPYC).", "r²SCAN+rVV10 single point of a molecule in VASP, after a rough start in RPBE (3 atoms): 160 s on 8 vCPUs (AMD EPYC).", "rev-vdW-DF2 single point of a molecule in VASP, after a rough start in RPBE (3 atoms): 83 s on 8 vCPUs (AMD EPYC).", "RPBE single point of a molecule in VASP, after a rough start in RPBE (3 atoms): 47 s on 8 vCPUs (AMD EPYC).", "HSE06-D3(BJ) single point of a molecule in VASP, after a rough start in RPBE (3 atoms): 25 s on 8 vCPUs (AMD EPYC).", "rev-vdW-DF2 single point in VASP, after a rough start in RPBE, 3 runs (77 to 80 atoms): 241 to 364 s each on 32 vCPUs (AMD EPYC, Intel Xeon).", "RPBE single point in VASP, after a rough start in RPBE, 3 runs (77 to 80 atoms): 227 to 271 s each on 32 vCPUs (AMD EPYC).", "HSE06-D3(BJ) single point in VASP, after a rough start in RPBE, 3 runs (77 to 80 atoms): 1,041 to 1,354 s each on 32 vCPUs (AMD EPYC, Intel Xeon).", "r²SCAN+rVV10 force constants by finite differences in VASP, 3 runs (77 to 80 atoms): 8,087 to 13,804 s each on 32 vCPUs (AMD EPYC, Intel Xeon).", "r²SCAN+rVV10 force constants by finite differences in VASP (3 atoms): 360 s on 8 vCPUs (AMD EPYC)."]}